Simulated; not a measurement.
{"formula": "PdInSn3", "space_group": "C2/m", "property": "electric field gradients and quadrupole couplings", "method": {"name": "r²SCAN", "program": "dft", "known_error": "In our tests on 74 crystals, 83 quadrupole couplings of various elements lay typically 10% from the measured ones, and within 25% four times in five, though small ones can be far off."}, "notes": ["The gradients are for atoms at rest. Vzz is the tensor's principal value of largest size. A coupling is the size of eQVzz/h, for the isotope's tabulated quadrupole moment Q (Stone, IAEA, INDC(NDS)-0833, 2021). A site's number counts its element's sites in the structure's order.", "Spin–orbit coupling is left out, which can move the gradients at and beside In and Sn. In our tests it moved some heavy elements' by next to nothing, and Bi's in Bi₂Se₃ by over half.", "The remaining notes are on the crystal's structure and ground state.", "r²SCAN puts grey tin, the reference for Sn, about 0.1 eV per atom too far below white tin, the metal (against the real difference in Mehl et al., arXiv:2010.07168). So a metal's formation energy can be about 0.1 eV too high for each Sn atom, as our fit to measured intermetallics also finds, with a wide scatter. That changes its energy above the hull only where elemental Sn is a competing phase."], "caution": "Some of these results are doubtful; see the notes after them.", "values": {"sites": {"Pd": {"Vzz_1e21_V_per_m2": null}, "In": {"Vzz_1e21_V_per_m2": 13.0, "asymmetry": 0.54, "Vzz_axis": "along b", "isotope": "115In", "quadrupole_coupling_size_MHz": 243, "highest_NQR_line_MHz": 39.5}, "Sn1": {"Vzz_1e21_V_per_m2": -8.55, "asymmetry": 0.71}, "Sn2": {"Vzz_1e21_V_per_m2": -9.56, "asymmetry": 0.87}}}, "structure": {"cell": {"a": 10.745, "b": 8.63, "c": 6.594, "beta": 126.35}, "sites": [["Pd", "4i", 0.2422, 0, 0.371], ["In", "4i", 0.451, 0, 0.2331], ["Sn", "4i", 0.0657, 0, 0.833], ["Sn", "8j", 0.2252, 0.3044, 0.2498]], "relaxed_in": "r²SCAN", "starting_structure": "a calculated one from the Alexandria database"}, "ground_state": {"method": "r²SCAN", "program": "dft", "energy_above_hull_meV_per_atom": 143, "magnetic_order": "none"}, "notes_on_the_results": {"notes": ["In 10²¹ V/m², Vzz comes out as +0.32 (asymmetry 0.66) at Pd. That isn't given as a value, since it changes much with the k-points.", "By Löwdin's projections, In's p orbital along the axis of Vzz holds 0.53 electrons, and the two across it 0.67 each on average. These counts move charge from anions to cations, so they compare only between sites with like neighbours, and to about 0.03 electron. In our tests an imbalance of under 0.2 electron followed the gradient poorly.", "At Sn1 and Sn2, a coarser mesh of k-points may change the gradient by up to a quarter, or by 0.04 × 10²¹ V/m² where it is small.", "Where the asymmetry is near 1, Vzz's sign and axis say little."]}, "run_times": {"this_property": ["r²SCAN single point with electric field gradients, 2 runs (10 atoms): 20 s (810 k-points) and 26 s (1,600 k-points) on 16 vCPUs (AMD EPYC).", "r²SCAN single point (10 atoms, 360 k-points): 14 s on 16 vCPUs (AMD EPYC).", "Together these used 16 vCPU-minutes."]}}